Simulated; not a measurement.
{"material": "amorphous Al₃₅Si₂₈B₁₉Zr₁₈ oxynitride with 45% N", "family": "silicate glasses and oxynitrides", "design": {"base": "Al", "second": "Si", "second_percent": 28, "third": "Zr", "third_percent": 18, "fourth": "B", "fourth_percent": 19, "nitrogen": 45}, "nominal_atomic_percent": {"Al": 14.51, "B": 7.88, "N": 26.35, "O": 32.2, "Si": 11.61, "Zr": 7.46}, "method": "One cell of this glass, which learned potentials quenched from the melt and DFT then relaxed. One cell's values scatter about the glass's. Springs kept the hot anions from pairing. So fast a quench leaves more disorder than a real glass has, and the composition may really crystallise or unmix. VASP then calculated the cells in r²SCAN+rVV10 at one k-point, without spin. A cell counts as relaxed if no force is over 0.15 eV/Å. A learned potential proposes how the ions follow a strain or a field, and directions in which it slides are pinned. That can leave one cell's modulus a fifth too high. The moduli are Voigt's averages, an upper bound. Neighbours are counted within 1.32 times the cation's usual distance to its three nearest anions, and their means are over the cations. The mean bond length averages each kind of bond's median. The formation energy is from the elements' crystals and molecules, whose runs had their own cutoff and k-meshes, with no correction. The electrons' responses are plain r²SCAN's. The spectrum is of independent electrons on a finer mesh, with the empty bands raised by HSE06's shift. Tauc's line is fitted where α is 30,000 to 200,000 per cm, and no gap is given where it ends well below the cells' lowest transitions. The index is at 633 nm, from ε∞ in a finite field, with that spectrum's dispersion.", "check_against_measurements": {"summary": "Against measurements on dense films and bulk glasses of oxides and oxynitrides, this method's mean error, and its root-mean-square error in a change, were: density 1% low and 5% (45 cases); Young's modulus 18% low and 21% (29 cases); index 1% high and 3% (34 cases); dielectric constant κ 3% low and 37% (76 cases); Tauc gap 13% low and 23% (31 cases, and 1 with no value). Over amorphous materials of all sorts, they were 1% high and 2% for 50 bond lengths, and 1% high and 13% for 53 coordination numbers. No formation energy or thermal conductivity was compared.", "properties": {"density": {"bar": "met", "least_change_taken_as_resolved": "12%"}, "Young's modulus": {"bar": "missed, with an error in a change of 21% (23% among films), against a bar of 11% and 64% for predicting no change", "least_change_taken_as_resolved": "26%"}, "refractive index": {"bar": "missed, with an error in a change of 4.1% among films, against a bar of 3.5% and 19% for predicting no change", "least_change_taken_as_resolved": "7%"}, "dielectric constant κ": {"bar": "missed, with an error in a change of 37% (45% among films), against a bar of 15% and 90% for predicting no change", "least_change_taken_as_resolved": "45%"}, "Tauc gap": {"bar": "missed, with an error in a change of 23%, against a bar of 9% and 39% for predicting no change", "least_change_taken_as_resolved": "26%"}, "mean bond length": {"bar": "missed, with an error in a change of 2.7% among films, against a bar of 2% and 22% for predicting no change", "least_change_taken_as_resolved": "4%"}, "mean coordination number": {"bar": "missed, with an error in a change of 13% (15% among films), against a bar of 10% and 69% for predicting no change", "least_change_taken_as_resolved": "17%"}}}, "caution": "Some of these results are doubtful; see the notes after them.", "atoms_in_the_cell": {"Al": 14, "B": 8, "N": 26, "O": 32, "Si": 12, "Zr": 7}, "density_g_per_cm3": 3.259, "youngs_modulus_gpa": 122.403, "mean_coordination": 4.146, "mean_bond_length_angstrom": 1.817, "formation_energy_ev_per_atom": -2.18, "static_dielectric_constant": 9.496, "refractive_index": 1.92, "tauc_gap_ev": 3.791, "bulk_modulus_gpa": 95.962, "shear_modulus_gpa": 47.539, "electronic_dielectric_constant": 3.562, "hse06_gap_between_levels_at_gamma_ev": 3.968, "failures": [], "structure_from_the_learned_potential": {"cubic_cell_side_angstrom": 10.576, "positions_angstrom": {"Al": [[0.553, 9.033, 2.387], [9.338, 6.512, 2.92], [5.221, 7.983, 4.563], [1.673, 0.247, 10.518], [3.93, 3.457, 5.387], [0.711, 4.028, 3.648], [4.484, 0.026, 0.076], [2.376, 9.609, 4.839], [8.354, 9.215, 4.449], [6.575, 0.874, 7.211], [3.825, 1.586, 2.169], [6.724, 6.07, 6.607], [1.995, 6.61, 8.581], [6.902, 8.438, 7.347]], "B": [[8.36, 1.552, 5.175], [3.273, 9.28, 1.664], [9.497, 9.454, 0.768], [4.361, 3.162, 10.398], [1.913, 7.877, 6.468], [8.873, 7.317, 5.622], [4.711, 7.464, 0.738], [6.691, 6.295, 1.632]], "N": [[4.319, 6.53, 3.901], [0.981, 10.188, 3.764], [5.316, 4.103, 9.656], [9.817, 3.315, 8.04], [8.553, 8.951, 10.353], [4.727, 2.007, 0.528], [6.098, 7.11, 0.53], [3.082, 3.877, 10.426], [9.317, 7.609, 4.339], [6.549, 9.188, 3.805], [8.283, 2.879, 4.674], [1.806, 8.22, 7.752], [3.719, 6.466, 0.531], [2.138, 7.673, 5.18], [6.427, 10.57, 0.287], [2.827, 4.937, 5.727], [2.452, 10.54, 6.5], [8.019, 2.764, 1.729], [7.061, 6.9, 8.266], [8.559, 1.107, 9.667], [7.928, 6.879, 1.878], [3.141, 10.262, 9.408], [8.88, 0.406, 4.483], [4.575, 8.789, 1.286], [6.895, 9.984, 8.157], [2.976, 0.087, 1.434]], "O": [[2.27, 8.375, 2.032], [0.761, 0.091, 8.659], [8.325, 8.496, 6.223], [10.468, 2.357, 3.328], [2.851, 2.127, 4.932], [2.5, 2.78, 2.33], [6.291, 2.069, 8.476], [8.683, 6.082, 6.247], [5.122, 1.009, 3.159], [5.835, 0.585, 5.682], [4.662, 3.265, 6.929], [3.594, 5.965, 8.527], [0.373, 1.408, 5.738], [0.121, 7.275, 2.043], [9.088, 9.489, 2.081], [6.563, 5.537, 4.896], [9.629, 4.692, 3.164], [5.759, 7.675, 6.198], [1.06, 6.334, 10.037], [1.882, 2.821, 7.212], [0.3, 9.748, 0.663], [1.027, 5.303, 7.788], [8.98, 5.206, 10.03], [0.311, 4.182, 5.452], [4.804, 3.78, 3.947], [8.19, 1.531, 6.611], [4.129, 9.469, 4.453], [6.939, 4.372, 7.302], [6.057, 5.246, 2.232], [0.808, 4.339, 1.107], [1.161, 1.992, 0.031], [1.803, 5.463, 3.363]], "Si": [[1.921, 3.145, 0.874], [2.181, 9.954, 8.085], [5.46, 10.514, 4.268], [5.735, 3.53, 8.064], [2.808, 6.155, 4.559], [4.01, 5.27, 9.91], [10.51, 0.838, 4.226], [7.618, 10.246, 9.648], [8.854, 3.15, 3.066], [1.529, 4.315, 6.577], [5.466, 5.22, 3.752], [1.98, 1.549, 6.153]], "Zr": [[9.744, 1.313, 8.122], [6.96, 2.134, 0.23], [1.807, 6.348, 1.372], [0.037, 4.445, 9.593], [7.926, 6.917, 9.998], [8.831, 4.0, 6.369], [6.856, 8.92, 1.612]]}}, "structure_relaxed_by_dft": {"cubic_cell_side_angstrom": 10.567, "positions_angstrom": {"Al": [[0.535, 9.041, 2.382], [9.321, 6.509, 2.916], [5.218, 7.958, 4.564], [1.666, 0.257, 10.486], [3.932, 3.441, 5.381], [0.711, 4.025, 3.653], [4.495, 0.016, 0.087], [2.379, 9.598, 4.821], [8.353, 9.215, 4.447], [6.573, 0.886, 7.213], [3.835, 1.589, 2.16], [6.729, 6.07, 6.579], [1.956, 6.599, 8.594], [6.881, 8.431, 7.349]], "B": [[8.335, 1.56, 5.166], [3.259, 9.287, 1.67], [9.499, 9.456, 0.746], [4.364, 3.161, 10.392], [1.892, 7.869, 6.461], [8.874, 7.32, 5.613], [4.685, 7.469, 0.739], [6.682, 6.298, 1.601]], "N": [[4.316, 6.514, 3.887], [0.969, 10.175, 3.774], [5.31, 4.126, 9.638], [9.805, 3.306, 8.03], [8.557, 8.943, 10.329], [4.746, 2.009, 0.524], [6.082, 7.128, 0.515], [3.088, 3.872, 10.429], [9.319, 7.613, 4.335], [6.546, 9.165, 3.802], [8.269, 2.885, 4.664], [1.77, 8.202, 7.747], [3.698, 6.471, 0.547], [2.121, 7.662, 5.174], [6.43, 10.551, 0.291], [2.832, 4.925, 5.734], [2.456, 10.51, 6.491], [8.033, 2.76, 1.712], [7.1, 6.884, 8.241], [8.565, 1.099, 9.657], [7.92, 6.884, 1.86], [3.157, 10.239, 9.398], [8.864, 0.418, 4.477], [4.563, 8.796, 1.286], [6.868, 9.978, 8.163], [2.973, 0.102, 1.421]], "O": [[2.256, 8.379, 2.047], [0.781, 0.086, 8.651], [8.297, 8.499, 6.213], [10.467, 2.361, 3.329], [2.842, 2.119, 4.934], [2.514, 2.781, 2.33], [6.304, 2.089, 8.478], [8.698, 6.079, 6.238], [5.117, 0.998, 3.157], [5.856, 0.567, 5.675], [4.655, 3.22, 6.927], [3.564, 5.971, 8.528], [0.369, 1.39, 5.754], [0.109, 7.287, 2.044], [9.099, 9.49, 2.072], [6.595, 5.574, 4.851], [9.621, 4.697, 3.166], [5.739, 7.654, 6.206], [1.03, 6.315, 10.05], [1.886, 2.802, 7.222], [0.314, 9.749, 0.652], [1.014, 5.282, 7.792], [8.937, 5.161, 10.05], [0.318, 4.159, 5.452], [4.831, 3.774, 3.96], [8.177, 1.541, 6.609], [4.129, 9.45, 4.449], [6.913, 4.381, 7.27], [6.053, 5.245, 2.207], [0.809, 4.334, 1.134], [1.153, 2.004, 0.021], [1.798, 5.456, 3.376]], "Si": [[1.921, 3.146, 0.879], [2.198, 9.921, 8.076], [5.463, 10.491, 4.261], [5.726, 3.541, 8.056], [2.813, 6.15, 4.568], [3.996, 5.278, 9.909], [10.495, 0.841, 4.227], [7.614, 10.235, 9.638], [8.846, 3.157, 3.066], [1.531, 4.297, 6.583], [5.476, 5.218, 3.732], [1.983, 1.529, 6.16]], "Zr": [[9.748, 1.3, 8.098], [6.972, 2.145, 0.211], [1.782, 6.345, 1.394], [0.019, 4.419, 9.606], [7.928, 6.906, 9.98], [8.832, 4.007, 6.357], [6.856, 8.909, 1.616]]}}, "notes_on_the_results": {"known_limit": "Over the 6 cells of amorphous Al₃₅Si₂₈B₁₉Zr₁₈ oxynitride with 45% N, 4 of the 47 B atoms have only two neighbours. The learned potential's fast quench often leaves such atoms, so boron's coordination here, and the properties that depend on it, needn't be a real glass's."}, "run_times": ["melt and quench on the learned potential PET-MAD-S 1.6 (with VASP's single points, to correct its pressure), 6 runs (99 to 101 atoms): 5,174 to 5,869 s each on 4 vCPUs (AMD EPYC).", "r²SCAN+rVV10 relaxation in VASP, 6 runs (99 to 101 atoms): 263 to 433 s each on 16 vCPUs (AMD EPYC).", "r²SCAN response to a field in VASP, 4 runs (99 to 101 atoms): 1,044 to 1,193 s each on 16 vCPUs (AMD EPYC).", "r²SCAN+rVV10 force constants in VASP, 4 runs (99 to 101 atoms): 344 to 571 s each on 16 vCPUs (AMD EPYC, Intel Xeon).", "r²SCAN+rVV10 elastic constants in VASP, 6 runs (99 to 101 atoms): 516 to 1,030 s each on 16 vCPUs (AMD EPYC, Intel Xeon).", "HSE06 levels in VASP, 4 runs (99 to 101 atoms): 144 to 157 s each on 16 vCPUs (AMD EPYC).", "r²SCAN optical spectrum in VASP, 4 runs (99 to 101 atoms): 405 to 787 s each on 16 vCPUs (AMD EPYC, Intel Xeon)."]}